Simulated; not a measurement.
{"formula": "Ba2WF8", "space_group": "C2/m", "property": "band gap", "method": {"name": "HSE06, without phonons or spin–orbit coupling", "program": "dft", "known_error": "In our one test on a magnet of a 4d or 5d metal HSE06's gap was about 2 eV wider than the measured one, and in 44 magnetic insulators of 3d metals it missed by 0.7 eV on average."}, "notes": ["Those differ slightly, which adds to the error of any difference between the runs, and can by itself fail a check.", "The least direct gap is taken within one spin.", "HSE06's band edges were sought on its k-mesh, at points where the ground state's bands lie at or near their edges, and where its own levels pointed to a narrower gap. So a place that symmetry doesn't fix is usually taken from those bands, and is only rough.", "Spin–orbit coupling, which is left out, may change this gap.", "An atomic sphere holds only a third to three quarters of a 4d or 5d ion's spin.", "Coordinates of k are in the reciprocal axes of the conventional cell.", "The remaining notes are on the crystal's structure and ground state.", "The gap in r²SCAN+U may be too narrow, but a U on Mo or W can also open a gap in a crystal that is really a metal.", "The magnetic orders were compared without spin–orbit coupling, which is strong on W, and can change which is lowest.", "r²SCAN+U can choose the wrong magnetic order, or give one to a crystal that really has none."], "caution": "The crystal's structure or ground state is in some doubt; see the notes after the results.", "structure": {"cell": {"a": 10.778, "b": 7.962, "c": 4.973, "beta": 108.92}, "sites": [["Ba", "4i", 0.3374, 0, 0.6421], ["W", "2a", 0, 0, 0], ["F", "4i", 0.1113, 0, 0.7627], ["F", "4i", 0.4109, 0, 0.1929], ["F", "8j", 0.1244, 0.1663, 0.2519]], "relaxed_in": "r²SCAN+U (U = 3 eV on W)", "starting_structure": "a calculated one from the Alexandria database"}, "values": {"band_gap_eV": 2.04, "gap_type": "indirect", "valence_top_at": "zone-boundary point k = (1, 0, 0)", "conduction_bottom_at": "zone-boundary point k = (0, 0, 0.5)", "least_direct_gap_eV": 2.16, "least_direct_gap_at": "near k = (1, 0.33, −0.5)", "band_gap_with_spin_orbit_eV": null, "sizes_of_the_largest_moments_within_atomic_spheres_μB": {"W": 0.91}}, "ground_state": {"method": "r²SCAN+U", "program": "dft", "energy_above_hull_meV_per_atom": 28, "band_gap_eV": 2.24, "band_gap_with_spin_orbit_eV": 2.24, "magnetic_order": "ferromagnetic", "kind_of_order_is_decided_in_this_method": false}, "notes_on_the_results": {"notes": ["Both edges belong to the majority spin.", "HSE06 with spin–orbit coupling isn't set up here for magnets. The change that the coupling makes in r²SCAN+U would leave a gap of 2.04 eV, but what it does to this partly filled shell there needn't hold in HSE06.", "The remaining notes are on the crystal's structure and ground state.", "The magnetic order is undecided, since the lowest states are too close to rank with confidence.", "The gap depends on the order: in r²SCAN+U and on the same k-points, another state, with opposed spins and no net moment, has a gap that is 0.11 eV wider."]}, "run_times": {"this_property": ["HSE06 single point with band energies (11 atoms, 36 k-points, bands at 6 k-points, spin-polarised): 35 s on 16 vCPUs (AMD EPYC).", "PBEsol+U single point, 2 runs (11 atoms, 12 k-points, spin-polarised): 8 s each on 4 vCPUs (AMD EPYC).", "PBEsol+U search for the lowest filling of the orbitals (11 atoms, 12 k-points, spin-polarised, light settings): 36 s on 4 vCPUs (AMD EPYC).", "HSE06 single point with band energies (11 atoms, 36 k-points, bands at 6 k-points, spin-polarised): 2.1 min on 16 vCPUs (AMD EPYC).", "Together these used 46 vCPU-minutes."]}}